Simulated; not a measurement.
{"title": "A matched pair for the selective deposition of HfO₂: HfCp₂Me₂, with no inhibitor, on Ru(0001) and on HfO₂", "precursor": "HfCp₂Me₂ [bis(cyclopentadienyl)dimethylhafnium]", "series": ["Selective deposition: each precursor, with no inhibitor, on two surfaces. The first is bare Ru(0001), and the second is amorphous HfO₂ with 6.7 OH per nm²"], "method": "Plane-wave PAW DFT, on periodic slabs. Learned potentials quenched any glass and proposed the poses and paths, and r²SCAN+rVV10 refined the lowest, so it gives the structures, bond lengths and charges. The other functionals' energies are single points on those structures, with hybrids only where the slab has a gap. A lower pose or path may exist, and only a few sorts of first reaction were searched.", "known_errors": "Such calculations failed our test of whether they predict a measured selectivity. A kinetic rule, which we fixed beforehand, turned their energies into a call of growth on one surface, on the other, or with no selectivity. It was right for 22 of 50 published cases (44%), where always saying “no selectivity” is right for 25. Of the 25 selective cases it got 6 and had 3 backwards, and it called 9 of the other 25 selective. Where all the functionals agreed it was right for 19 of 38. On 24 further cases it got 11, as does that same guess. This tests the slabs, the energies and that rule together, and says nothing of any one energy's accuracy. The simpler comparisons of rates that are given here weren't tested themselves, and neither they nor the methods' agreement should be read as a forecast of whether or where a film grows. Each surface is one small, ideal patch, which is taken to stay as it is. A rate is that of the most reactive site that was found, however scarce, so a face with few such sites can seem as reactive as one with many. Steps, grain boundaries, dirt, later reactions, the precursor's decomposition in the gas and the growth of nuclei are left out, so a ratio of first steps' rates isn't a film's selectivity. This method's transition states missed our check against measurements: r²SCAN+rVV10 put 18 of 19, mostly of small molecules on silicon and metals, lower against the gas than experiments do, and was off by 0.38 eV on average (76% of their mean size, or 3.7 decades in a rate at 250 °C), and rev-vdW-DF2 by 0.30 eV (59%). A second check judged r²SCAN+rVV10's mean errors by pass marks that we fixed beforehand. Its measurements are mostly of small molecules, and its desorptions mostly of weakly bound ones, near 200 K. The 55 free-energy barriers to desorption from metals were 22% off, mostly too high, which passes, but is no better than guessing one value for all (rev-vdW-DF2 was 30% off, mostly too low, and misses). Without Au and Ag r²SCAN+rVV10's error is 32%, which would miss. The 31 on bare oxides and graphite were 18% off, which passes (rev-vdW-DF2 was 29% off, and misses). The 20 prefactors of desorption were 1.5 decades off, mostly too high, which only just passes, but is no better than guessing one value for all. The 16 free-energy barriers to a first reaction on metals were 26% off, mostly too low, which misses (rev-vdW-DF2 was 26% off, mostly too low, and misses). The 14 free-energy barriers to a layer's decomposition on metals were 51% off, mostly too high, which misses, and is no better than guessing one value for all (rev-vdW-DF2 was 50% off, and misses). The worst was four times too high, in a perfect layer that left its fragments no free site, and 3 more layers gave no value. The 10 chances that a precursor reacts at a collision were 4.2 decades off, too high in 8, which misses, and is no better than guessing one value for all (rev-vdW-DF2 was 4.0 decades off, too high in 8, and misses). About half of those references are our estimates from the dose that saturates a face, whereas the calculation is for its best site. The 12 chances that H₂ or CH₄ reacts at a collision with a metal were 1.6 decades off, too high in 12, which passes (rev-vdW-DF2 was 1.0 decades off, too high in 10, and passes). The 43 full layers' densities were 27% off, which misses. On metals the outcome was right for 42 of 43 molecules that react on heating, and 18 of 27 that leave whole, which misses. Another 5 of its slowest cases hadn't ended. No rate was checked for a precursor of Mo, Ru or Hf, on a native oxide, or for any precursor on a layer.", "definitions": "Energies are electronic ones, in eV, with no zero-point term. A binding energy, a top and a reaction energy count from the surface and the molecule apart, and are negative where they lie lower. A reaction's top is its highest saddle, or what stands in for one, and its products may lie higher still. Its barrier is that top above the whole molecule's bound state, as it's given. No barrier was searched between that state and the gas or a path's start, so the desorption barrier is taken as the binding's size. A reaction's values are those of the site where its path was followed, and its product may lie lower at another. A table of the fastest reaction's rates takes each method's own fastest at each temperature. A star marks what is bound to the surface, and ·H a molecule or ligand that has taken up a hydrogen.", "rates": {"about": "Rates are by transition-state theory, from each named method's energies on r²SCAN+rVV10's structures, with a value for each temperature. The spread is the range of the methods' logarithms. rev-vdW-DF2 and optB88-vdW are close kin, so their agreement shows little. Gases are ideal, with their translation, rigid rotation, symmetry number and spin. Calculated vibrations are r²SCAN+rVV10's harmonic ones, of the whole molecule and of the surface's light atoms that it engages. A small imaginary one counts as real, and any under 50 cm⁻¹ is raised to that. Estimated vibrations come from a rule of ours, which turns a gas's rigid motions into soft vibrations and is fitted to calculated ones, so their prefactors are only typical ones. On 919 calculated states, most of them outside that fit, it misses the free energy's thermal part by 12% on average (about 13-fold in a rate at 280 °C), and by far more with bulky ligands, so it's shifted to match a like calculated state where there is one. Every site is taken to cover 0.2 nm², to match the calculated one, to ignore its neighbours and to trap each molecule that strikes it while it's empty. Desorption follows from that by detailed balance. “At once” marks a constant over kT/h, about 10¹³ s⁻¹, where this theory fails and no spread is given. A reaction's rate is how fast an unreacted site is converted for good, if that were its only reaction. A product can fall back until its by-product leaves, or until a further step uses it up, which is assumed to take a second. Only the time that a site spends unreacted is counted, so a rate can exceed that step's. An H atom that splits off an arriving molecule on a metal is assumed not to return. The rate includes the wait for a molecule, so it can't exceed the collisions, and methods that all reach that limit may still differ on the barrier. Tunnelling, other conformers and a weakly bound molecule's free gliding are left out, so the spread isn't the whole error. These are single steps on an ideal face, and not rates of growth.", "celsius": [150, 250, 350], "pressures_Pa": {"precursor": 10}}, "surfaces": {"Ru(0001)": {"is": "bare Ru(0001)", "work_function_eV": {"r²SCAN+rVV10": 5.15}}, "HfO₂": {"is": "amorphous HfO₂ with 6.7 OH per nm²", "note": "This is one patch of 1.2 nm² of one glass, whose sites differ from each other and from other patches'.", "slab's_band_edges_from_the_vacuum_eV": {"r²SCAN+rVV10": {"highest_filled": -5.69, "lowest_empty": -1.4}, "HSE06-D3(BJ)": {"highest_filled": -6.39, "lowest_empty": -1.07}}}}, "comparison": {"about": "These are calculated steps on ideal slabs, and no forecast of whether or where a film grows, even where the methods agree. A rule that we built on such steps called 22 of 50 published cases of selective deposition rightly (44%), where always saying “no selectivity” gets 25. What follows comes from the same states as the rates above. The precursor's uptake is how often an empty site gains it for at least a second. Where the bound molecule stays that long, every collision is assumed to count, less any that a calculated saddle before that state turns back. Otherwise it's the collisions times the chance of its likeliest reaction that leaves its central atom there. It has a range where a product can fall back or carry that atom off, or where the whole molecule, if it ignored its neighbours, would fill most sites but leaves within a second, as the further step that uses that state up takes a second or no time. Where r²SCAN+rVV10 has a by-product leave within that second, its calculated exit is the further step, and gives no range.", "log10_of_the_precursor's_uptake_on_Ru(0001)_over_that_on_HfO₂": {"r²SCAN+rVV10": [1.8, 2.7, 3.3], "rev-vdW-DF2": [3.8, 4.3, 4.7], "optB88-vdW": ["0.0 to 1.5", 2.5, 3.1], "spread": [3.8, 1.8, 1.6]}, "at_250_C": "By r²SCAN+rVV10, on Ru(0001) the precursor binds by 2.0 eV and stays, and is assumed to be taken up at every collision, which is an upper limit, as any barrier on its way in is left out. On HfO₂ the precursor is taken up by reacting (O–H* + HfCp₂Me₂ → O–Hf(C₅H₅)₂Me* + CH₄), at about 10^1 s⁻¹. Its calculated uptake is at least tenfold faster on Ru(0001) by all 3 methods. It's over 1 s⁻¹ on both by r²SCAN+rVV10 and optB88-vdW."}, "run_times": {"about": "Measured hours of all the calculations that this pair draws on, most of which other records share. A card is a GPU.", "programs": ["dft", "dft", "PET-MAD-S 1.6.0", "simple-dftd3 1.7"], "r²SCAN+rVV10": {"core_hours": 728.8, "card_hours": 0.21}, "rev-vdW-DF2": {"core_hours": 25.4}, "optB88-vdW": {"core_hours": 35.94}, "HSE06-D3(BJ)": {"core_hours": 0.18, "card_hours": 0.1}, "ωB97M-V": {"core_hours": 0.51, "card_hours": 0.23}, "searches, and other runs": {"core_hours": 215.67, "card_hours": 0.14}}}